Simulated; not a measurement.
{"formula": "FeInO3", "space_group": "P6_3/mmc", "property": "lattice thermal conductivity", "of": {"temperature_K": 600}, "method": {"name": "the phonons' Boltzmann equation with three-phonon, four-phonon and isotope scattering but none by spins, and wave-like tunnelling between branches, on forces from r²SCAN+U", "program": "The DFT code, phono3py 4.13 and FourPhonon 1.3, with our own scripts for the force constants", "known_error": "In our test of r²SCAN near 300 K on 44 crystals that are bonded in three dimensions, it lay typically 13% above single crystals' measured values and 50% above polycrystals', and one in ten was off by a factor of 2. None of those was a metal or a magnet, or held hydrogen."}, "notes": ["The conductivity is a mean over directions, for the perfect lattice as it is at 0 K, whether or not that survives to this temperature.", "The force constants were fitted to the forces in 18 randomly displaced supercells, with Born charges found by perturbation theory with PBEsol+U, on the crystal as relaxed in that, with a U of 3.5 eV on Fe.", "The strongest bonds set the cubic forces' share, which says little of a loosely held atom.", "The carriers' medians are weighted by the heat that each mode carries, and that of the free path needn't be the product of the other two. These medians follow whichever modes still carry the heat, so more scattering can raise them.", "Branches are counted from the lowest at each wavevector.", "The phonons' mesh has 1,125 wavevectors, and a listed mode's share of the heat is that of all its equivalent wavevectors together. The modes nearest Γ also stand for the longer waves that the mesh misses, so their shares, and those of the lowest frequencies, depend on the mesh.", "Tunnelling between branches is in the conductivity, and is left out of the shares of the heat and of the medians.", "The grains' walls are taken to scatter every phonon. The values by axis within one grain have the bulk crystal's tunnelling.", "An element's sites are numbered in the order in which the structure lists them.", "The heat capacity and the diffusivity too are the vibrations' alone.", "Wavevectors q are in the reciprocal axes of the conventional cell.", "The remaining notes are on the crystal's structure and ground state.", "In our tests on oxides, the gap in r²SCAN with a U missed measured ones by 0.5 eV on average, and was about as often too wide as too narrow.", "r²SCAN+U can choose the wrong magnetic order, or give one to a crystal that really has none."], "caution": "The crystal's structure or ground state is in some doubt; see the notes after the results.", "values": {"conductivity_W_per_m_K": 9.4, "conductivity_by_axis_W_per_m_K": {"a": 9.9, "b": 9.9, "c": 8.6}, "isotopically_pure_conductivity_W_per_m_K": 9.5, "conductivity_in_100_nm_grains_W_per_m_K": 6.4, "conductivity_by_axis_within_one_100_nm_grain_W_per_m_K": {"a": 7.0, "b": 7.0, "c": 5.2}, "frequency_below_which_heat_is_carried_in_100_nm_grains_cm-1": {"50%": 122, "90%": 282}, "percent_of_heat_by_the_lowest_three_branches_in_100_nm_grains": 42, "lattice_thermal_diffusivity_mm2_per_s": 2.9, "isochoric_heat_capacity_MJ_per_m3_K": 3.27, "heat_carriers": {"median_free_path_nm": 25, "median_speed_km_per_s": 3.3, "median_lifetime_ps": 6.4, "percent_of_heat_capacity_that_carries_half_the_heat": 1.0}, "frequency_below_which_heat_is_carried_cm-1": {"50%": 84, "90%": 239}, "percent_of_heat_by_frequency_cm-1": {"0 to 50": 29, "50 to 100": 29, "100 to 150": 15, "150 to 200": 12, "200 to 250": 6, "250 to 300": 3, "300 to 350": 2, "over 350": 4}, "percent_of_heat_by_branch": {"1": 21, "2": 18, "3": 19, "4": 6, "5": 8, "6": 3, "7 to 30": 25}, "modes_that_carry_the_most_heat": [{"branch": 3, "at": "q = (1/15, 0, 0)", "equivalent_wavevectors": 6, "frequency_cm-1": 52, "speed_km_per_s": 6.6, "lifetime_ps": 27, "percent_of_heat": 4.9}, {"branch": 1, "at": "q = (1/15, 0, 1/5)", "equivalent_wavevectors": 12, "frequency_cm-1": 32, "speed_km_per_s": 3.4, "lifetime_ps": 63, "percent_of_heat": 4.8}, {"branch": 3, "at": "q = (1/15, 0, 1/5)", "equivalent_wavevectors": 12, "frequency_cm-1": 64, "speed_km_per_s": 6.5, "lifetime_ps": 17, "percent_of_heat": 4.7}, {"branch": 2, "at": "q = (1/15, 0, 0)", "equivalent_wavevectors": 6, "frequency_cm-1": 28, "speed_km_per_s": 3.5, "lifetime_ps": 72, "percent_of_heat": 3.6}, {"branch": 1, "at": "q = (1/15, 0, 0)", "equivalent_wavevectors": 6, "frequency_cm-1": 24, "speed_km_per_s": 3.1, "lifetime_ps": 88, "percent_of_heat": 3.4}, {"branch": 2, "at": "q = (1/15, 0, 1/5)", "equivalent_wavevectors": 12, "frequency_cm-1": 33, "speed_km_per_s": 3.5, "lifetime_ps": 39, "percent_of_heat": 3.0}, {"branch": 1, "at": "q = (0, 0, 1/5)", "equivalent_wavevectors": 2, "frequency_cm-1": 21, "speed_km_per_s": 3.8, "lifetime_ps": 160, "percent_of_heat": 2.2}, {"branch": 2, "at": "q = (0, 0, 1/5)", "equivalent_wavevectors": 2, "frequency_cm-1": 21, "speed_km_per_s": 3.8, "lifetime_ps": 160, "percent_of_heat": 2.2}], "heat_capacity_weighted_anharmonic_linewidth_percent_of_frequency": 3.4, "cubic_forces_at_classical_thermal_displacements_percent_of_harmonic": 22, "four_phonon_percent_of_heat_carrying_phonons_scattering": 7, "tunnelling_percent_of_conductivity": 5}, "structure": {"cell": {"a": 3.342, "c": 12.221}, "sites": [["Fe", "2c", "1/3", "2/3", 0.25], ["In", "2a", 0, 0, 0], ["O", "2b", 0, 0, 0.25], ["O", "4f", "1/3", "2/3", 0.0856]], "relaxed_in": "r²SCAN+U (U = 2.5 eV on Fe)", "starting_structure": "a measured one from the Crystallography Open Database"}, "ground_state": {"method": "r²SCAN+U", "program": "dft", "energy_above_hull_meV_per_atom": 11, "magnetic_order": "antiferromagnetic"}, "notes_on_the_results": {"notes": ["The forces are those of the antiferromagnetic state that was calculated, at 0 K. Its spins then have less symmetry than the crystal, so the fit averages the force constants over their domains, and misses the harmonic forces by 2.2%. Heat that the spins carry is left out, and so is their scattering of phonons. That scattering would lower the lattice's part, above all where the spins are disordered. In our test at 300 K, MnF₂, MnO and MnTe, and NiO and Fe₂O₃ with a U, came out at 0.7 to 1.4 times their measured conductivities, but Cr₂O₃ at 3.4 times.", "The conductivity would be 8% higher without four-phonon scattering, and unchanged in the relaxation-time approximation.", "Our own correction for the longest sound waves, which phono3py's mesh samples poorly, gives 12% of the conductivity.", "Tunnelling isn't calculated again for the mean values without four-phonon scattering, with one isotope of each element and in grains, but is held at 0.44 W/(m K).", "By the fitted force constants, the lowest optical mode at Γ is 80 cm⁻¹, moving the atoms mostly perpendicular to c, with 85% of its kinetic energy on In and 15% on O (15% on O2); and the lowest mode of the waves that double the cell, at A, is 50 cm⁻¹, moving the atoms mostly perpendicular to c, with 58% of its kinetic energy on In, 22% on Fe and 20% on O (14% on O2).", "A separate calculation of its harmonic spectrum, by frozen waves, found no imaginary mode at its own wavevectors.", "The remaining notes are on the crystal's structure and ground state.", "A non-collinear magnetic order, of which none was calculated, is likely to be lower.", "In its magnetic order, a distortion shifts atoms by up to 0.02 Å, which is averaged out in the structure that is given."]}, "run_times": {"this_property": ["Drawing of randomly displaced supercells: 2 s on 4 vCPUs (Intel Xeon).", "r²SCAN+U single point, 22 runs (spin-polarised): from 21 s (120 atoms, 2 k-points) to 3.2 min (200 atoms, 6 k-points) on 16 vCPUs (AMD EPYC), summing to 28 min.", "PBEsol+U single point (40 atoms, 24 k-points, spin-polarised): 25 s on 4 vCPUs (AMD EPYC).", "PBEsol+U single point (40 atoms, 80 k-points, spin-polarised): 25 s on 16 vCPUs (AMD EPYC).", "PBEsol+U relaxation (40 atoms, 24 k-points, spin-polarised, 6 steps): 21 s on 16 vCPUs (AMD EPYC).", "PBEsol+U single point with band energies, 3 runs (40 atoms, 80 k-points, spin-polarised): from 23 s (bands at 6 k-points) to 50 s (bands at 58 k-points) on 16 vCPUs (AMD EPYC), summing to 1.7 min.", "PBEsol+U DFPT permittivity and Born charges with their ground state (40 atoms, 48 k-points, 192-point k-mesh for the field's response in a reduced basis, spin-polarised): 10 min on 32 vCPUs (AMD EPYC).", "phono3py and FourPhonon, phonon Boltzmann transport with three-phonon scattering and randomly sampled four-phonon processes, after a fit of force constants to given forces (10 atoms, 1,125 three-phonon q-points): 3.4 min on 16 vCPUs (AMD EPYC).", "Together these used 15 vCPU-hours."]}}